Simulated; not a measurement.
{"formula": "Sc4Sb3", "space_group": "C2/m", "property": "orbital make-up of the electronic states", "method": {"name": "r²SCAN, with Löwdin's projections of the states", "program": "our DFT code", "known_error": "In our tests on 61 crystals, our DFT code and VASP agreed within 0.05 eV on a centre and 1 point on a share nine times in ten, but another choice of orbitals often changes a share by 10 to 60% of itself, and typically moves a centre by 0.1 eV, or by 0.3 for an early metal's d and 0.7 for a metal's p."}, "notes": ["Our DFT code projects the states on free atoms' orbitals, made orthogonal by Löwdin's method, and our own script averages over energy, so counts and shares are approximate.", "A shell's centre is the mean energy of the middle 80% of its filled states, over all its element's atoms, and its marks are the means around their 10% and 90% points. Its count includes its share of the bonds, so a formally empty shell has one too.", "Energies are from the Fermi level, and states are counted down to −17 eV. A shell may have gaps between its marks, so its centre is a mean and needn't be a level. Weight in a distant band can pull a mark far out, and the centre too.", "Densities of states are of both spins, and are converged to about 5%, except beside narrow peaks and in dips. Those at the Fermi level are averaged over about 0.1 eV, so beside a steep edge they take in its tail.", "The rest of the states lies in shells that aren't named, such as most elements' outer s, or in no orbital, as between the atoms. Most metals' empty p shells aren't projected on, so their neighbours' counts and shares take in part of that weight.", "The d shell of Sc is wide enough to take in part of the neighbours' states, so its weight in the filled states and at the Fermi level can be too high.", "These states are calculated without spin–orbit coupling, which would split Sb 5p."], "caution": "The crystal's structure or ground state is in some doubt; see the notes after the results.", "structure": {"cell": {"a": 15.733, "b": 4.146, "c": 10.959, "beta": 101.72}, "sites": [["Sc", "2a", 0, 0, 0], ["Sc", "2c", 0, 0, 0.5], ["Sc", "4i", 0.2221, 0, 0.1574], ["Sc", "4i", 0.3451, 0, 0.5507], ["Sc", "4i", 0.4362, 0, 0.2741], ["Sb", "4i", 0.0687, 0, 0.2725], ["Sb", "4i", 0.1845, 0, 0.6539], ["Sb", "4i", 0.365, 0, 0.0141]], "relaxed_in": "r²SCAN", "starting_structure": "a calculated one from the Open Quantum Materials Database"}, "values": {"filled_shells": {"Sc 3d": {"electrons_per_atom": 1.8, "centre_eV": -2.01, "lower_mark_eV": -5.8, "upper_mark_eV": -0.2}, "Sb 5s": {"electrons_per_atom": 1.6, "centre_eV": -9.78, "lower_mark_eV": -10.5, "upper_mark_eV": -8.3}, "Sb 5p": {"electrons_per_atom": 4.0, "centre_eV": -2.97, "lower_mark_eV": -4.5, "upper_mark_eV": -1.7}}, "states_at_the_fermi_level_per_eV_per_atom": 0.6, "mean_states_per_eV_per_atom_in_ranges_from_the_fermi_level": {"−1.5 to 0 eV": 0.36, "−0.3 to 0 eV": 0.49, "0 to 0.3 eV": 0.79, "0 to 1.5 eV": 0.95}, "shares_at_the_fermi_level_percent": {"Sc 3d": 88, "Sb 5p": 5, "the rest": 7}, "states_at_the_fermi_level_per_eV_per_atom_of_its_element": {"Sc 3d": 0.92, "Sb 5s": 0.003, "Sb 5p": 0.067}}, "ground_state": {"method": "r²SCAN", "program": "our DFT code", "energy_above_hull_meV_per_atom": 11, "magnetic_order": "ferromagnetic", "kind_of_order_is_decided_in_this_method": false}, "notes_on_the_results": {"notes": ["Within 1.5 eV of the Fermi level the density of states, per eV and atom and averaged over about 0.1 eV, is highest (1.40) at the upper end of that range. Within 1.5 eV of the Fermi level it is lowest (0.23) at −0.60 eV.", "The remaining notes are on the crystal's structure and ground state.", "The magnetic order is undecided, since the lowest states are too close to rank with confidence. DFT often gives a metal weak moments that the real one lacks, so this one's may not be real."]}, "run_times": {"this_property": ["Our DFT code, r²SCAN single point with density of states (14 atoms, 324 k-points, 1,536-point k-mesh for the density of states, spin-polarised): 9.3 min on 16 vCPUs (Intel Xeon)."]}}